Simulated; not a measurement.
{"material": "Zn0.67Mg0.33O with Hf on 4.17% of the cation sites and compensating vacancies on 4.17% of the cation sites, stress-free", "series": ["Zn0.67Mg0.33O with 2 X on cation sites and 2 cation vacancies, in a cell of 48 formula units, stress-free: the element X changes", "Zn0.67Mg0.33O with n Hf on cation sites and n cation vacancies, in a cell of 48 formula units, stress-free: the number n changes"], "method": "Plane-wave PAW DFT in our DFT code, with static nuclei, in a neutral periodic cell of 48 formula units, Zn28Mg16Hf2O48. Structures were searched with the learned potential PET-MAD, which also proposed the steps, and relaxed on r²SCAN+rVV10's forces at the k-point (¼, ¼, ¼). Values in r²SCAN, PBEsol and LDA are each relaxed again in that functional, on its own lattice, and HSE06's are single points on the r²SCAN+rVV10 structures. Energies, gaps and charges are taken on four k-points that include Γ, after a search for lower electronic states, which also tries spin in the main method, and in the others if the gap is narrow. A gap is between the last filled and the first empty level there, a defect's included. The smooth cutoff is centred at 570 eV, or 510 eV in HSE06. The cell's size and c/a are free, and it keeps its hexagonal shape. The cations are in one fixed quasi-random arrangement. Coordinations are Hoppe's effective ones, with their weighted bond lengths. The dopants' and vacancies' sites aren't searched again in the reversed state, so it can differ in energy. Uniform reversal is a climbing elastic band on which the columns of atoms along c are held in step. The atoms are otherwise free. A barrier is its top over the starting state. That top wasn't tested for a second unstable direction, so a lower way may lie beside it. The polarisation is half the charge that a reversal moves along c, by Berry phases. Those phases, and the images' and the reversed state's energies, are at (¼, ¼, ¼). The steepest slope is the field along c at which the band's own path would run downhill throughout. Nothing is relaxed in a field, so it only estimates the intrinsic coercive field. Real films switch by nuclei and moving walls, at lower fields. The free path holds no atoms, and its barrier depends on the cell's size. It was searched with PET-MAD, on which its way between the saddles rests. The other methods have only the saddle that is highest in the main one.", "known_errors": ["The checks against measurements give mean differences, for r²SCAN+rVV10 unless another method is named. Our marks were set beforehand. A value's is in brackets, and changes between compositions or stresses have to be within 50% of their size, with 80% going the right way.", "The polarisation, against the remanent one of AlScN, AlBN, AlYN, AlGdN, GaScN and ZnMgO films: 7% off on 15 values (mark 10%); the changes are 37% off; 6 of 6 go the right way. This met our marks.", "The steepest slope of a uniform reversal's energy against its polarisation, in stress-free cells, against alloy films' coercive fields: 4.0 times as large on 9 values (mark 50%). This missed our marks. In clamped AlScN it's 6 times. Films switch by nuclei and moving walls.", "That slope's relative changes, against those of coercive fields: the changes are 39% off; 12 of 14 go the right way. This met our marks.", "Barriers have no measured values. Other dopants weren't checked, nor the effects of vacancies.", "VASP's r²SCAN+rVV10 differs by 1% on 6 barriers (of 228 meV per formula unit on average).", "In undoped crystals, on 24 barriers (of 409 meV per formula unit on average), the differences from the RPA are 3% for r²SCAN+rVV10, 4% for r²SCAN, 8% for PBEsol, 4% for LDA and 2% for HSE06.", "The free path is searched twice, the second time harder, and the lower sound one is kept. ", "Our DFT code warns that the Berry phases' mesh is coarse, but 2×2×4 k-points changed 7 polarisations by 0.2% at most.", "Another quasi-random arrangement of the dopants changed 12 uniform barriers by 4% on average, and 19 meV per formula unit at most."], "starting_state": {"r²SCAN+rVV10": {"a_A": 3.293, "c_A": 4.978, "c_over_a": 1.512, "mean_u": 0.4108, "least_and_most_buckling_of_a_column_A": [-0.09, 0.52], "volume_per_cation_site_A3": 23.38, "by_element": {"Zn": {"coordination": 4.0, "bond_A": 1.97, "bader_charge_e": 1.28}, "Mg": {"coordination": 4.0, "bond_A": 1.972, "bader_charge_e": 1.74}, "Hf": {"coordination": 4.7, "bond_A": 2.023, "bader_charge_e": 2.61}, "O": {"coordination": 3.9, "bond_A": 1.974, "bader_charge_e": -1.43}}}, "gap_eV": {"r²SCAN+rVV10": 2.08, "HSE06": 3.28}}, "uniform_reversal": {"by the layered hexagonal structure": {"motion": "Each buckled layer flattens, and buckles the other way.", "barrier_meV_per_formula_unit": {"r²SCAN+rVV10": 16.7, "r²SCAN": 22.4, "PBEsol": 23.2, "LDA": 21.0, "HSE06": 27.9}, "polarisation_uC_per_cm2": {"r²SCAN+rVV10": 65.1, "r²SCAN": 65.9, "PBEsol": 66.2, "LDA": 67.6}, "steepest_slope_as_a_field_there_and_back_MV_per_cm": {"r²SCAN+rVV10": [4.4, 5.3], "r²SCAN": [5.9, 6.7], "PBEsol": [5.9, 6.4], "LDA": [5.5, 6.0]}, "reversed_state's_energy_meV_per_formula_unit": {"r²SCAN+rVV10": -0.6, "r²SCAN": -2.6, "PBEsol": -2.0, "LDA": -0.2}, "r²SCAN+rVV10": {"anions'_mean_travel_against_the_cations_A": 0.954, "effective_charge_of_an_anion_over_that_travel_e": -1.99, "images": {"charge_switched_uC_per_cm2": [0.0, 5.5, 12.4, 21.8, 34.5, 50.8, 73.5, 91.9, 103.6, 113.1, 120.1, 125.7, 130.1], "energy_meV_per_formula_unit": [0.0, 1.8, 6.0, 11.2, 13.9, 11.6, 12.8, 16.8, 15.0, 10.4, 5.3, 1.2, -0.6], "largest_force_left_eV_per_A": 0.04}}, "top": {"r²SCAN+rVV10": {"a_A": 3.399, "c_A": 4.558, "c_over_a": 1.341, "mean_u": 0.5391, "least_and_most_buckling_of_a_column_A": [-0.24, 0.09], "volume_per_cation_site_A3": 22.81, "by_element": {"Zn": {"coordination": 4.1, "bond_A": 1.994, "bader_charge_e": 1.29}, "Mg": {"coordination": 4.3, "bond_A": 2.002, "bader_charge_e": 1.74}, "Hf": {"coordination": 4.5, "bond_A": 1.999, "bader_charge_e": 2.6}, "O": {"coordination": 4.0, "bond_A": 1.998, "bader_charge_e": -1.44}}}, "gap_eV": {"r²SCAN+rVV10": 2.23, "HSE06": 3.47}}}}, "lowest_free_path_found": {"search": "PET-MAD relaxed 10 paths, towards 1 reversed state. The one that was kept, by its r²SCAN+rVV10 top, began as the route by the layered hexagonal structure, taken as a moving front. It has 4 high summits in PET-MAD, of which r²SCAN+rVV10 refined 2.", "barrier_meV_per_formula_unit": {"r²SCAN+rVV10": 13.1, "r²SCAN": 18.0, "PBEsol": 18.7, "LDA": 16.7, "HSE06": 22.7}, "r²SCAN+rVV10": {"barrier_eV_per_cell": 0.63, "barrier_over_the_lowest_uniform_one": 0.78, "columns_at_the_top": {"under a fifth of the way": 2, "on their way": 21, "over four fifths of the way": 1}}, "top": {"r²SCAN+rVV10": {"a_A": 3.386, "c_A": 4.609, "c_over_a": 1.361, "mean_u": 0.5399, "least_and_most_buckling_of_a_column_A": [-0.3, 0.15], "volume_per_cation_site_A3": 22.88, "by_element": {"Zn": {"coordination": 4.0, "bond_A": 1.985, "bader_charge_e": 1.29}, "Mg": {"coordination": 4.3, "bond_A": 1.999, "bader_charge_e": 1.74}, "Hf": {"coordination": 4.7, "bond_A": 2.015, "bader_charge_e": 2.6}, "O": {"coordination": 4.0, "bond_A": 1.993, "bader_charge_e": -1.44}}}, "gap_eV": {"r²SCAN+rVV10": 2.29, "HSE06": 3.54}}}, "changes": {"from": "ZnO with Mg on 33.3% of the cation sites, stress-free", "the barrier to uniform reversal by the layered hexagonal structure, in meV per formula unit": {"r²SCAN+rVV10": -34.5, "r²SCAN": -37.4, "PBEsol": -36.1, "LDA": -35.4, "HSE06": -42.1, "methods_agree_on_the_sign": "yes"}, "the barrier on the lowest free path found, in meV per formula unit": {"r²SCAN+rVV10": -38.0, "r²SCAN": -41.8, "PBEsol": -40.6, "LDA": -39.6, "HSE06": -47.3, "methods_agree_on_the_sign": "yes", "note": "The two paths differ in kind, as only one has its rows in step at its top."}, "the polarisation that reverses by the layered hexagonal structure, in μC/cm²": {"r²SCAN+rVV10": -17.4, "r²SCAN": -16.3, "PBEsol": -16.4, "LDA": -17.3, "methods_agree_on_the_sign": "yes"}}, "r²SCAN+rVV10_structure_at_the_top_by_the_layered_hexagonal_structure": {"cell_A": [[10.198, 0.0, 0.0], [0.0, 11.775, 0.0], [0.0, 0.0, 9.116]], "fractional_positions": {"Zn": "0.0000 0.9969 0.9659; 0.1684 0.2567 0.9639; 0.0042 0.1625 0.2098; 0.0013 0.9981 0.4659; 0.1708 0.2438 0.4651; 0.0065 0.1659 0.7192; 0.1637 0.4185 0.6833; 0.1690 0.9170 0.2187; 0.1678 0.9229 0.7158; 0.3315 0.1661 0.2059; 0.4938 0.4219 0.2041; 0.4970 0.2539 0.4577; 0.3258 0.4984 0.9569; 0.5035 0.7501 0.9659; 0.4970 0.9156 0.2118; 0.4923 0.7519 0.4646; 0.5020 0.9171 0.7181; 0.8328 0.2439 0.9733; 0.6657 0.1664 0.2164; 0.6647 0.9978 0.4567; 0.8352 0.2415 0.4547; 0.6602 0.1643 0.7103; 0.6642 0.5084 0.9769; 0.8342 0.9154 0.2141; 0.6603 0.4976 0.4509; 0.8368 0.7500 0.4970; 0.6601 0.6706 0.7018; 0.8302 0.9224 0.7130", "Mg": "0.1678 0.4146 0.2434; 0.0091 0.5022 0.9701; 0.1603 0.7519 0.9531; 0.1618 0.7498 0.5191; 0.3319 0.9990 0.9616; 0.5030 0.2509 0.9716; 0.3349 0.0013 0.4701; 0.3371 0.1711 0.7228; 0.4990 0.4169 0.7252; 0.3353 0.6669 0.2072; 0.3385 0.5025 0.4724; 0.3352 0.6673 0.7252; 0.6686 0.9983 0.9727; 0.8335 0.4133 0.2085; 0.8375 0.7478 0.9377; 0.6633 0.6706 0.2249", "Hf": "0.9993 0.6654 0.2411; 0.8369 0.4176 0.7115", "O": "0.9998 0.9982 0.2380; 0.1670 0.2441 0.2362; 0.0002 0.1651 0.4920; 0.1819 0.4075 0.4673; 0.9989 0.0011 0.7377; 0.1681 0.2535 0.7373; 0.0020 0.1663 0.9816; 0.1712 0.4168 0.0091; 0.9963 0.4982 0.2156; 0.1695 0.7484 0.2223; 0.0025 0.6796 0.4575; 0.1682 0.9174 0.4847; 0.0042 0.4830 0.7568; 0.1793 0.7607 0.7370; 0.9969 0.6695 0.0046; 0.1671 0.9180 0.9928; 0.3350 0.0024 0.2412; 0.4980 0.2542 0.2243; 0.3397 0.1663 0.4974; 0.5032 0.4156 0.5007; 0.3358 0.0035 0.7357; 0.5047 0.2522 0.7490; 0.3345 0.1664 0.9766; 0.4992 0.4207 0.9735; 0.3373 0.5049 0.2475; 0.4963 0.7516 0.2361; 0.3309 0.6688 0.4961; 0.5014 0.9171 0.4890; 0.3308 0.4993 0.7270; 0.5003 0.7508 0.7390; 0.3323 0.6657 0.9804; 0.4983 0.9170 0.9854; 0.6656 0.9988 0.2262; 0.8363 0.2482 0.2319; 0.6637 0.1655 0.4798; 0.8180 0.4067 0.4952; 0.6655 0.0033 0.7479; 0.8319 0.2485 0.7394; 0.6675 0.1658 0.9917; 0.8312 0.4156 0.9776; 0.6675 0.4982 0.2284; 0.8300 0.7509 0.2445; 0.6629 0.6641 0.4721; 0.8311 0.9203 0.4838; 0.6692 0.5052 0.7432; 0.8172 0.7574 0.7264; 0.6712 0.6715 0.0001; 0.8352 0.9126 0.9876"}}, "run_times": ["one route's r²SCAN+rVV10 relaxations and elastic bands in our DFT code, with starts and steps from PET-MAD (94 atoms): 713 s on 8 vCPUs (AMD EPYC 9755).", "a search for paths with PET-MAD, and its r²SCAN+rVV10 saddles in our DFT code, 2 runs (94 atoms): 2,695 to 6,492 s each on 16 vCPUs (AMD EPYC 9755).", "r²SCAN+rVV10 single points in our DFT code, with a search for lower electronic states and Bader charges (94 atoms): 839 s on 8 vCPUs (AMD EPYC 9755).", "the phases, bands and saddle relaxed again in r²SCAN, in our DFT code, with steps from PET-MAD (94 atoms): 899 s on 8 vCPUs (AMD EPYC 9755).", "r²SCAN single points in our DFT code, with a search for lower electronic states (94 atoms): 497 s on 8 vCPUs (AMD EPYC 9755).", "the phases, bands and saddle relaxed again in PBEsol, in our DFT code, with steps from PET-MAD (94 atoms): 643 s on 8 vCPUs (AMD EPYC 9755).", "PBEsol single points in our DFT code, with a search for lower electronic states (94 atoms): 132 s on 8 vCPUs (AMD EPYC 9755).", "the phases, bands and saddle relaxed again in LDA, in our DFT code, with steps from PET-MAD (94 atoms): 549 s on 8 vCPUs (AMD EPYC 9755).", "LDA single points in our DFT code, with a search for lower electronic states (94 atoms): 99 s on 8 vCPUs (AMD EPYC 9755).", "HSE06 single points in our DFT code, with a search for lower electronic states (94 atoms): 43 s on one H100.", "r²SCAN+rVV10 single points in our DFT code, with a search for lower electronic states and Berry phases (94 atoms): 565 s on 8 vCPUs (AMD EPYC 9755).", "r²SCAN single points in our DFT code, with a search for lower electronic states and Berry phases (94 atoms): 628 s on 8 vCPUs (AMD EPYC 9755).", "PBEsol single points in our DFT code, with a search for lower electronic states and Berry phases (94 atoms): 177 s on 8 vCPUs (AMD EPYC 9755).", "LDA single points in our DFT code, with a search for lower electronic states and Berry phases (94 atoms): 171 s on 8 vCPUs (AMD EPYC 9755)."]}